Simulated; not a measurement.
{"formula": "YbMg2Cu9", "space_group": "P6_3/mmc", "property": "relaxed structure and formation energy", "method": {"name": "r²SCAN", "program": "dft", "known_error": "On alloys and other crystals with few anions or none in our tests, it missed measured formation enthalpies by 0.05 eV per atom and volumes by 1.5% on average. Its competing phases and elements may have used any of our builds. Put on one zero, their energies agreed within 0.13 meV per atom in nine of ten, but about one magnetic run in fifty ended in another state."}, "notes": ["A learned potential took the relaxation's first steps, and DFT finished it. No distortion of lower symmetry was looked for, except any that an order of spins or orbitals brings, so the crystal may be unstable against one.", "The values with spin–orbit coupling rest on a further run, with no atom moved. All the others leave it out.", "The hull is built from a list of measured and predicted phases of these elements, in the same method. Most of those were relaxed by a learned potential and then loosely by DFT, which in a few left the potential's cell as it was.", "In our tests the cohesive energies of 22 transition metals missed by 0.4 eV per atom on average, and a compound carries its elements' errors in proportion.", "The states at the Fermi level are averaged over about 0.1 eV.", "A label such as Cu1 counts that element's sites, in the structure's order.", "The formation energy is relative to fcc Yb, hcp Mg and fcc Cu.", "Our list of phases has no other structure of this formula, so none was compared.", "r²SCAN binds trivalent Yb too weakly, by about 0.6 eV for each Yb atom beyond its usual error, and divalent YbCl₂ by 0.4, in our tests against measurement. It also puts Yb's filled 4f levels too high, which narrows the gap of a compound of divalent Yb or closes it."], "structure": {"cell": {"a": 4.965, "c": 15.983}, "sites": [["Yb", "2c", "1/3", "2/3", 0.25], ["Mg", "4f", "1/3", "2/3", 0.0329], ["Cu", "2a", 0, 0, 0], ["Cu", "2b", 0, 0, 0.25], ["Cu", "2d", "1/3", "2/3", 0.75], ["Cu", "12k", 0.1679, 0.3358, 0.6235]], "relaxed_in": "r²SCAN", "before_relaxation": {"source": "a calculated one from the Materials Project", "space_group": "P6_3/mmc", "cell": {"a": 4.978, "c": 16.192}, "sites": [["Yb", "2c", "1/3", "2/3", 0.25], ["Mg", "4f", "1/3", "2/3", 0.0327], ["Cu", "2a", 0, 0, 0], ["Cu", "2b", 0, 0, 0.25], ["Cu", "2d", "1/3", "2/3", 0.75], ["Cu", "12k", 0.1682, 0.3364, 0.6236]]}}, "values": {"formation_energy_eV_per_atom": -0.156, "energy_above_hull_meV_per_atom": 0, "cohesive_energy_eV_per_atom": 3.53, "band_gap_eV": 0.0, "states_at_fermi_level_per_eV_per_atom": 0.42, "unenhanced_sommerfeld_coefficient_mJ_per_K2_per_mol_of_atoms": 0.98, "density_g_per_cm3": 7.73, "volume_Å3_per_atom": 14.21, "magnetic_order": "none", "formation_energy_with_spin_orbit_eV_per_atom": -0.16, "band_gap_with_spin_orbit_eV": 0.0, "states_at_fermi_level_with_spin_orbit_per_eV_per_atom": 0.54, "dimensions_of_bonding": 3, "is_polar": false, "nearest_neighbours_Å": {"Cu–Cu": 2.45, "Mg–Cu": 2.87, "Yb–Cu": 2.87}, "neighbours": {"Yb": "18 Cu (6 at 2.87 and 12 at 3.20 Å) and 2 Mg at 3.47 Å", "Mg": "12 Cu (6 at 2.87, 3 at 2.88 and 3 at 2.91 Å), 3 Mg at 3.05 Å and 1 Yb at 3.47 Å", "Cu1": "6 Cu at 2.45 Å and 6 Mg at 2.91 Å [icosahedron]", "Cu2": "9 Cu (6 at 2.48 and 3 at 2.87 Å) and 3 Yb at 2.87 Å", "Cu3": "9 Cu (6 at 2.47 and 3 at 2.87 Å) and 3 Yb at 2.87 Å", "Cu4": "7 Cu at 2.45 to 2.50 Å, 3 Mg (2 at 2.87 and 1 at 2.88 Å) and 2 Yb at 3.20 Å [icosahedron]"}, "lowest_mixture_of_other_formulas": [{"formula": "MgCu2", "space_group": "Fd-3m", "share_of_atoms": 0.5, "formation_energy_eV_per_atom": -0.126, "structure_is_from": "the Materials Project"}, {"formula": "YbCu5", "space_group": "P6/mmm", "share_of_atoms": 0.5, "formation_energy_eV_per_atom": -0.168, "structure_is_from": "the Materials Project"}], "energy_above_that_mixture_meV_per_atom": -8}, "measured": ["Measurements find no magnetic order, down to 2 K, by magnetisation and resistivity, on a single crystal (with divalent Yb that has no moment; Kong et al., arXiv:1608.04310, 2016)."], "notes_on_the_results": {"notes": ["The relaxed crystal is itself among the listed phases, one from the Materials Project, and the Materials Project or the COD lists a sample in its space group.", "No lower state came from starting with parallel or opposed spins."]}, "run_times": {"relaxation_and_ground_state": ["r²SCAN single point, 4 runs (24 atoms): from 22 s (144 k-points, light settings) to 29 s (50 k-points, spin-polarised) on 4 vCPUs, summing to 1.7 min.", "r²SCAN single point, 8 runs: from 13 s (24 atoms, 147 k-points, spin-polarised, light settings) to 62 s (48 atoms, 72 k-points, spin-polarised, light settings) on 16 vCPUs, summing to 4.6 min.", "r²SCAN relaxation, 2 runs (24 atoms): 26 s (192 k-points, 7 steps) and 48 s (400 k-points, 4 steps) on 16 vCPUs.", "r²SCAN single point with band energies (24 atoms, 192 k-points, bands at 87 k-points): 18 s on 16 vCPUs (AMD EPYC).", "r²SCAN single point with density of states (24 atoms, 72 k-points, 576-point k-mesh for the density of states): 17 s on 16 vCPUs (AMD EPYC).", "r²SCAN+SOC single point with density of states (24 atoms, 72 k-points, 576-point k-mesh for the density of states): 55 s on 16 vCPUs (AMD EPYC).", "Together these used 2.1 vCPU-hours."]}}